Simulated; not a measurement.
{"formula": "CoIr7", "space_group": "Fm-3m", "property": "phonon-limited electrical resistivity", "method": {"name": "An attempt at harmonic phonons and their coupling to each spin's electrons by linear response in PBEsol, without spin–orbit coupling, and then at the Boltzmann equation with the spins held as they came out, whose result our own script scales to the converged plasma energies", "program": "dft"}, "notes": ["Co and Ir are ordered here on sites with like surroundings, over which a real sample may mix them at random. The resistivity is the ordered model's. Scattering by disorder is left out, and can far outweigh the phonons', so the disordered alloy's may be many times higher.", "Magnons and disorder of the spins are left out. They add to the resistivity and mix the two spins' currents, the more so the nearer the ordering temperature is, which isn't calculated here. Spin–orbit coupling, which mixes the spins, is left out too, and may matter with Ir.", "These numbers are for spins that are held in order, which can itself make directions differ. If the real crystal orders only below 300 K, or not at all, then at 300 K its current isn't polarised, and any disordered moments may scatter more than the phonons do.", "It's in PBEsol since we don't run r²SCAN's linear response on magnets.", "The remaining notes are on the crystal's structure and ground state.", "r²SCAN puts the magnetic metals Cr, Fe and Co too low in energy beside many of their compounds, so one that has been made can seem unstable, most of all where that element is among its competing phases.", "r²SCAN can give a metal moments that are too large, or that the real one lacks, and can choose the wrong order."], "caution": "Some of these results are doubtful; see the notes after them.", "structure": {"cell": {"a": 7.643}, "sites": [["Co", "4a", 0, 0, 0], ["Ir", "4b", 0.5, 0.5, 0.5], ["Ir", "24d", 0, 0.25, 0.25]], "relaxed_in": "r²SCAN", "starting_structure": "a calculated one from the Alexandria database"}, "values": {"resistivity_300K_microohm_cm": null}, "ground_state": {"method": "r²SCAN", "program": "dft", "energy_above_hull_meV_per_atom": 1, "magnetic_order": "ferromagnetic", "kind_of_order_is_decided_in_this_method": false}, "notes_on_the_results": {"notes": ["No value is given. PBEsol loses or turns 70% of its moments, so the response would be of another state than the ground state's. Either state may be the real one.", "The run's numbers follow all the same. They may be far off.", "The DFT code relaxed the crystal again in PBEsol, starting from the ground state's magnetic order, where its volume is 2.2% smaller. The moments within its atoms' spheres are 71% below the ground state's, and its net moment is 1.00 μB per formula unit, against the ground state's 3.36. Linear response gave its harmonic phonons and their coupling to each spin's electrons, on a mesh that stands for a supercell 13 Å wide.", "With the spins held as they came out, the Boltzmann equation gives a perfect crystal 8.29 μΩ cm from phonons at 300 K. The mean free path, weighted by the current, is 5.93 nm.", "Carriers, in PBEsol: those of the majority spin have a plasma energy of 5.51 eV and 0.75 states per eV per atom, with λ = 0.58 and λ_tr = 0.61. Those of the minority have a plasma energy of 6.48 eV and 0.49 states per eV per atom, with λ = 0.44 and λ_tr = 0.48. λ_tr counts each collision by how much it turns the current.", "By Ziman's formula, each spin's conductivity goes as its plasma energy squared over λ_tr. If only phonons scatter, and no collision flips a spin, the current's spin polarisation is then −28%.", "By Drude's formula, the resistivity is scaled from the plasma energies on the Fermi surface's mesh to the converged ones. On half as many points along each axis of that mesh, it differs by 3%. For a spin that carries much of the current, the density of states on the mesh for the Fermi surface is 5% below the converged one, so λ is probably about as much too low. The phonons' own mesh wasn't refined. At q = (0.5, 0.5, 0.5) in the reciprocal axes of the cell that is given, where a distortion would double the primitive cell, the phonons are merely interpolated, so an instability there could be missed.", "The remaining notes are on the crystal's structure and ground state.", "The magnetic order is undecided, since the lowest states are too close to rank with confidence."], "on_the_method": {"known_error": "It leaves out magnons and disorder of the spins, and in our tests it gave 0.24 to 0.79 times the measured resistivities of seven magnets that are ordered at 300 K, and Fe's current a polarisation of 21%, against 77% measured in a film (arXiv:2412.20531). Those runs had passed the checks that this one failed."}}, "run_times": {"this_property": ["PBEsol single point, 2 runs (8 atoms, spin-polarised): 8 s (5×5×5 k-mesh) and 15 s (9×9×9 k-mesh) on 4 vCPUs (Intel Xeon).", "PBEsol relaxation, 2 runs (8 atoms, spin-polarised, 5 steps): 17 s (7×7×7 k-mesh) and 19 s (9×9×9 k-mesh) on 4 vCPUs (Intel Xeon).", "PBEsol DFPT electron–phonon coupling with its ground state and Boltzmann resistivity (8 atoms, 432 k-points, 16-point q-mesh, 8,192-point fine k- and q-mesh, spin-polarised): 32 min on 60 vCPUs (Intel Xeon).", "Together these used 32 vCPU-hours."]}}